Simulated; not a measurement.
{"formula": "CsLaP4O12", "space_group": "P2_1", "property": "the gap in a hybrid whose share of exact exchange follows the crystal's screening", "method": {"name": "a dielectric-dependent hybrid, starting from the crystal as relaxed in r²SCAN", "program": "dft", "run_in": "DD-r²SCANH with spin–orbit coupling", "in_general": "DD-r²SCANH is r²SCAN with a share 1/ε∞ of exact exchange at every range. Elements beyond Ni bring spin–orbit coupling, except beside some lanthanides. Zero-point motion, narrowing wide gaps by up to 1 eV, is omitted. Allowing for both, over 39 solids (Riemelmoser et al., 2026, Nat. Commun. 17, 8323) its mean error was 0.1 eV for gaps under 4.5 eV and 0.4 above. HSE06 rivals it only below 2 eV. The DFT code gives the permittivity and the levels, and our own scripts find the band edges among them.", "caveats": ["This hybrid has no fitted number, but its authors chose r²SCAN as its base by agreement with measured band gaps, and this crystal may have been among those compared."]}, "notes": ["The DFT code calculated the crystal as relaxed in r²SCAN, with no atom moved, in the dielectric-dependent hybrid DD-r²SCANH, which here is r²SCAN with 41.2% exact exchange at every range."], "structure": {"cell": {"a": 7.262, "b": 9.34, "c": 8.883, "beta": 99.41}, "sites": [["Cs", "2a", 0.173, 0.0025, 0.1777], ["La", "2a", 0.2968, 0.837, 0.6973], ["P", "2a", 0.1479, 0.4621, 0.5441], ["P", "2a", 0.1956, 0.41, 0.2278], ["P", "2a", 0.4158, 0.6111, 0.072], ["P", "2a", 0.4392, 0.2299, 0.6267], ["O", "2a", 0.0038, 0.8674, 0.8161], ["O", "2a", 0.0355, 0.8883, 0.4897], ["O", "2a", 0.1591, 0.5979, 0.6316], ["O", "2a", 0.2281, 0.4917, 0.3893], ["O", "2a", 0.2291, 0.5382, 0.1157], ["O", "2a", 0.2926, 0.3546, 0.6406], ["O", "2a", 0.3445, 0.2999, 0.2312], ["O", "2a", 0.3458, 0.0893, 0.5931], ["O", "2a", 0.3557, 0.6826, 0.924], ["O", "2a", 0.424, 0.783, 0.4676], ["O", "2a", 0.427, 0.0068, 0.9102], ["O", "2a", 0.4559, 0.7346, 0.1984]], "relaxed_in": "r²SCAN", "starting_structure": "a measured one from the Crystallography Open Database"}, "values": {"band_gap_by_DD-r²SCANH_in_eV": 9.7, "excess_of_the_least_direct_gap_over_the_band_gap_by_DD-r²SCANH_in_eV": 0.01, "electronic_permittivity_by_r²SCAN": 2.43}, "notes_on_the_results": {"notes": ["That share is the inverse of the electronic permittivity, which by perturbation theory in r²SCAN is 2.43, the mean of the principal values 2.42, 2.42 and 2.44.", "Band gap in DD-r²SCANH, with spin–orbit coupling: 9.70 eV, indirect, from a point near k = (0.17, 0.25, 0.33) to Γ. The least direct gap is 9.72 eV, at Γ. Without the coupling the band gap is the same. Here k is in the reciprocal axes of the conventional cell."]}, "run_times": {"this_calculation": ["r²SCAN DFPT permittivity and Born charges with their ground state (36 atoms, 16 k-points, further k-points of its own for the field's response): 17 s on 16 vCPUs (AMD EPYC).", "r²SCAN-based global hybrid single point with band energies (36 atoms, 12 k-points, bands at 9 k-points): 9.1 min on 16 vCPUs (Intel Xeon).", "r²SCAN+SOC single point with band energies (36 atoms, 12 k-points, with a search for the band edges over many further k-points): 64 s on 16 vCPUs (Intel Xeon).", "r²SCAN-based global hybrid+SOC single point with band energies (36 atoms, 12 k-points, bands at 3 k-points): 3.3 h on 8 vCPUs (Intel Xeon).", "Together these used 29 vCPU-hours."]}}